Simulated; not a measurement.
{"formula": "Au4SnSb3", "space_group": "Pm-3m", "property": "surface energy and work function", "of": {"face": "(1 1 1)", "terminations": ["Sb (out of SnSb3), with 3 Au (out of 4 Au) at 1.65 Å and SnSb3 at 3.29 Å beneath it as cut", "Au (out of 4 Au), with SnSb2 (out of SnSb3) at 1.65 Å and 4 Au at 3.29 Å beneath it as cut"]}, "method": {"name": "r²SCAN on a slab", "program": "dft", "known_error": "In our r²SCAN tests, work functions were 0.2 eV too low on average and up to 0.7 (37 faces of 16 crystals), and five elements' mean surface energies within 21% of measurement; compounds' are untested."}, "notes": ["The surface stress is rough: in our test on one face of a metal, it went from 0.8 to 1.9 N/m with the mesh and the thickness.", "The cut isn't flat, but goes round some atoms.", "The cut breaks 16.0 Au–Sb (2.85 Å) and 5.3 Au–Sn (2.85 Å) bonds per nm², for the two new faces together.", "The slab's two sides differ, so its energy and stress are their means, and any pair of numbers is in the order of the terminations.", "The slab is bare and stoichiometric. A learned potential (PET-OMat) chose its cut and starting positions, from which r²SCAN relaxed it, with its middle held. A reconstruction may have been missed, and no other thickness was tried.", "The values leave out spin–orbit coupling."], "structure": {"cell": {"a": 5.699}, "sites": [["Au", "1a", 0, 0, 0], ["Au", "3c", 0, 0.5, 0.5], ["Sn", "1b", 0.5, 0.5, 0.5], ["Sb", "3d", 0.5, 0, 0]], "relaxed_in": "r²SCAN", "starting_structure": "a calculated one from the Alexandria database", "slab": {"atoms": 32, "thickness_A": 13.2, "surface_cell": {"a": 8.06, "b": 8.06, "gamma": 60.0}}}, "values": {"mean_surface_energy_J_per_m2": 0.75, "work_function_eV": [4.7, 4.4], "mean_tensile_surface_stress_averaged_over_directions_N_per_m": -0.1, "outer_atoms_move_out_from_slab_middle_A": [{"Sb": -0.31}, {"Au": -0.27}]}, "ground_state": {"method": "r²SCAN", "program": "dft", "energy_above_hull_meV_per_atom": 25, "magnetic_order": "none"}, "notes_on_the_results": {"notes": ["Another cut of this face gives 0.82 J/m², as the mean of its two sides."]}, "run_times": {"this_property": ["The learned potential PET-OMat, first guess at the structure, which DFT may not use (8 atoms): 9 s on 4 vCPUs (AMD EPYC).", "The learned potential PET-OMat, screening and relaxations of candidate slabs, 3 runs (at most 112 atoms): from 29 s (1 face) to 2.8 min (7 faces) on 16 vCPUs, summing to 3.8 min.", "r²SCAN relaxation in a fixed cell, 4 runs (cell with vacuum): from 23 s (32 atoms, 25 k-points, 4 steps) to 1.9 min (24 atoms, 35 k-points, 6 steps) on 16 vCPUs, summing to 4.0 min.", "r²SCAN single point, 4 runs (cell with vacuum): from 22 s (24 atoms, 100 k-points) to 2.0 min (32 atoms, 49 k-points) on 16 vCPUs, summing to 4.3 min.", "r²SCAN single point, 3 runs (8 atoms): from 34 s (1,200 k-points) to 1.8 min (1,190 k-points) on 4 vCPUs, summing to 3.2 min.", "Together these used 3.5 vCPU-hours.", "These runs were for 4 cuts of its faces together."]}}